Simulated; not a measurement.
{"formula": "CaRhGe2", "space_group": "Cmcm", "property": "orbital make-up of the electronic states", "method": {"name": "r²SCAN, with Löwdin's projections of the states", "program": "our DFT code", "known_error": "In our tests on 61 crystals, our DFT code and VASP agreed within 0.05 eV on a centre and 1 point on a share nine times in ten, but another choice of orbitals often changes a share by 10 to 60% of itself, and typically moves a centre by 0.1 eV, or by 0.3 for an early metal's d and 0.7 for a metal's p."}, "notes": ["Our DFT code projects the states on free atoms' orbitals, made orthogonal by Löwdin's method, and our own script averages over energy, so counts and shares are approximate.", "A shell's centre is the mean energy of the middle 80% of its filled states, over all its element's atoms, and its marks are the means around their 10% and 90% points. Its count includes its share of the bonds, so a formally empty shell has one too.", "Energies are from the Fermi level, and states are counted down to −12 eV, or −17 for Ge 4s and Ge 4p. A shell may have gaps between its marks, so its centre is a mean and needn't be a level. Weight in a distant band can pull a mark far out, and the centre too.", "Densities of states are of both spins, and are converged to about 5%, except beside narrow peaks and in dips. Those at the Fermi level are averaged over about 0.1 eV, so beside a steep edge they take in its tail.", "The rest of the states lies in shells that aren't named, such as most elements' outer s, or in no orbital, as between the atoms. Most metals' empty p shells aren't projected on, so their neighbours' counts and shares take in part of that weight.", "The empty d shell of Ca is projected on for the shares, and not for the counts.", "The d shell of Ca is wide enough to take in part of the neighbours' states, so its weight at the Fermi level can be too high."], "structure": {"cell": {"a": 4.391, "b": 17.567, "c": 4.102}, "sites": [["Ca", "4c", 0, 0.1063, 0.25], ["Rh", "4c", 0, 0.3217, 0.25], ["Ge", "4c", 0, 0.4586, 0.25], ["Ge", "4c", 0, 0.7541, 0.25]], "relaxed_in": "r²SCAN", "starting_structure": "a calculated one from the Alexandria database"}, "values": {"filled_shells": {"Rh 4d": {"electrons_per_atom": 8.5, "centre_eV": -2.9, "lower_mark_eV": -5.0, "upper_mark_eV": -1.2}, "Ge 4s": {"electrons_per_atom": 1.5, "centre_eV": -9.02, "lower_mark_eV": -11.0, "upper_mark_eV": -4.2}, "Ge 4p": {"electrons_per_atom": 3.0, "centre_eV": -3.23, "lower_mark_eV": -6.9, "upper_mark_eV": -0.7}}, "states_at_the_fermi_level_per_eV_per_atom": 0.42, "mean_states_per_eV_per_atom_in_ranges_from_the_fermi_level": {"−1.5 to 0 eV": 0.48, "−0.3 to 0 eV": 0.44, "0 to 0.3 eV": 0.41, "0 to 1.5 eV": 0.39}, "shares_at_the_fermi_level_percent": {"Ge 4p": 43, "Rh 4d": 27, "Ca 3d": 18, "Ge 4s": 6, "the rest": 6}, "states_at_the_fermi_level_per_eV_per_atom_of_its_element": {"Ca 3d": 0.3, "Rh 4d": 0.46, "Ge 4s": 0.048, "Ge 4p": 0.36}}, "ground_state": {"method": "r²SCAN", "program": "our DFT code", "energy_above_hull_meV_per_atom": 62, "magnetic_order": "none"}, "notes_on_the_results": {"notes": ["Within 1.5 eV of the Fermi level the density of states, per eV and atom and averaged over about 0.1 eV, is highest (0.64) at the lower end of that range. Within 1.5 eV of the Fermi level it is lowest (0.32) at +1.35 eV."]}, "run_times": {"this_property": ["Our DFT code, r²SCAN single point with density of states, 2 runs (8 atoms, 576 k-points, 16×16×16 k-mesh for the density of states): 42 to 60 s each on 16 vCPUs (Intel Xeon).", "Of these, the runs added for the analysis of the shells (methods run: r²SCAN) used 11 vCPU-minutes.", "Of these, the runs added for the analysis of the Fermi level (methods run: r²SCAN) used 16 vCPU-minutes.", "A calculation may also rest on runs that weren't added for it."]}}